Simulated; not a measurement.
{"formula": "SrSiN2", "space_group": "P2_1/c", "property": "point defect", "of": {"defect": "N on Si's site"}, "method": {"name": "DD-RSH-CAM supercell at one k-point, with the atoms held where r²SCAN left them after a search in PBEsol, and corrected for its size", "program": "VASP 6.6.1, with our DFT code for the band gap and the permittivities, and pydefect 0.10.1 for the correction", "known_error": "This sort of defect wasn't checked systematically, but donors' levels deeper than 0.1 eV were 0.4 eV from measured ones on average, and anion vacancies' 0.2 eV."}, "notes": ["Charges from +1 to −1 were calculated, in a supercell of 64 atoms whose images lie 9.6 Å apart. There, at one mean-value k-point, away from Γ, VASP relaxed nine defect structures with PBEsol, and then, with r²SCAN, the best at each charge that the defect held. A relaxation stops, often at its first step in the second functional, once it is predicted to gain under 4 meV more in the first or 8 meV in the second, and that gain is counted. One that runs out of steps may have up to 50 meV left. The size correction (after Kumagai and Oba) uses a static permittivity of 13.7 to 16.0 by axis.", "VASP then ran DD-RSH-CAM on four of the defect's structures and on the perfect cell, with the atoms held. Those are the states that were stable in r²SCAN or might become so, and the hybrid hasn't tested any other charge. The valence-band top is the perfect cell's highest level, moved by r²SCAN's step from its k-point to the true top, and the gap of 4.8 eV is DD-RSH-CAM's by our DFT code. DD-RSH-CAM's share of exact exchange falls from 100% at short range to 23% at long range, which is the inverse of the crystal's electronic permittivity, and is half way between at 0.3 Å.", "Only the nearest neighbours are listed, so longer bonds may be left out.", "The remaining notes are on the crystal's structure and ground state.", "The gap in r²SCAN is typically 20 to 30% too narrow, by our tests."], "caution": "Some of these results are doubtful; see the notes after them.", "structure": {"cell": {"a": 5.995, "b": 7.273, "c": 5.509, "beta": 113.49}, "sites": [["Sr", "4e", 0.1617, 0.0707, 0.3241], ["Si", "4e", 0.3926, 0.6413, 0.4343], ["N", "4e", 0.2819, 0.7274, 0.1188], ["N", "4e", 0.2932, 0.0899, 0.9162]], "relaxed_in": "r²SCAN", "starting_structure": "a measured one from the Crystallography Open Database"}, "values": {"host_band_gap_eV": 4.84, "stable_charges": null, "transition_levels": [{"charges": "+1/0", "above_valence_band_eV": null, "below_conduction_band_eV": null}, {"charges": "0/-1", "above_valence_band_eV": null, "below_conduction_band_eV": null}]}, "ground_state": {"method": "r²SCAN", "program": "our DFT code", "energy_above_hull_meV_per_atom": 0, "magnetic_order": "none"}, "notes_on_the_results": {"notes": ["The study in r²SCAN has these doubts. A separate search, for the crystal's doping limits, found this defect lower, with a formation energy at the valence-band top of 4.87 eV at a charge of +2, 7.67 eV at −1, 10.27 eV at −2, 13.76 eV at −3, 16.37 eV at −4, 19.66 eV at −5 and 32.20 eV at −7. So which charges are stable isn't settled, nor is any level or energy that this undercuts. The hybrid ran only on its structures, so a level beside a charge of +2, +1, 0, −1, −2, −3, −4, −5 and −7 isn't settled here either.", "As the Fermi level rises through the gap, the defect's charge seems to go from +1 to 0, then −1. (+1/0) isn't settled, and came out 1.43 eV above the valence-band top and 3.41 eV below the conduction-band bottom. (0/−1) isn't settled, and came out 2.33 eV above the valence-band top and 2.51 eV below the conduction-band bottom.", "Counting from the valence-band top, the study from r²SCAN's energies, in HSE06's gap of 4.1 eV, has (+1/0) unsettled at 0.61 eV; (0/−1) at 1.91 eV. That puts (0/−1) 2.17 eV below HSE06's conduction-band bottom. That study's energy at a charge of 0 isn't plain r²SCAN's, whose self-interaction tends to spread a carrier. The trapped hole's energy is taken from its orbital, as calculated in the same structure without that carrier. Not all of that study's levels are settled.", "At a charge of +1, it has 4 N at 1.47 to 1.55 Å, where Si had 4 N at 1.71 to 1.77 Å. At a charge of 0, with one unpaired electron and 62% of the atoms' spin on two N, it has 3 N at 1.42 to 1.44 Å, where Si had 4 N at 1.71 to 1.77 Å (of which 1 N is now 2.84 Å away), and lies 0.7 Å off the site. At a charge of −1, it has 3 N at 1.47 to 1.54 Å, where Si had 4 N at 1.71 to 1.77 Å (of which 1 N is now 3.03 Å away), and lies 0.8 Å off the site.", "At a charge of 0, DD-RSH-CAM leaves a force of 1.2 eV/Å, net of any in the perfect cell, on an atom, so that state might gain up to some tenths of an eV by relaxing. With self-interaction taken out, the study in r²SCAN traps a hole 1.91 eV from the valence-band top, at a charge of 0. Methods can differ by half an eV or more on such a carrier, even on one structure."]}, "run_times": {"this_property": ["Our DFT code, r²SCAN DFPT permittivity and Born charges with their ground state (16 atoms, 48 k-points, further k-points of its own for the field's response): 12 s on 16 vCPUs (AMD EPYC).", "Our DFT code, RPA@r²SCAN dielectric matrix at one q-point with its ground state (16 atoms, 4 k-points, 919 empty bands, 150 eV screening cutoff): 19 s on 16 vCPUs (AMD EPYC).", "Our DFT code, DD-RSH-CAM single point (16 atoms, 24 k-points): 33 s on 16 vCPUs (AMD EPYC).", "Our DFT code, DD-RSH-CAM's screened stand-in single point with band energies (16 atoms, 24 k-points, bands at 3 k-points): 80 s on 16 vCPUs (Intel Xeon).", "Our DFT code, r²SCAN single point (16 atoms, 48 k-points): 7 s on 4 vCPUs (AMD EPYC).", "Our DFT code, HSE06 single point with band energies (16 atoms, 24 k-points, bands at 3 k-points): 47 s on 16 vCPUs (AMD EPYC).", "Our DFT code, r²SCAN single point with band energies (16 atoms, 90 k-points, bands at 4 k-points): 13 s on 4 vCPUs (AMD EPYC).", "Our DFT code, r²SCAN DFPT Γ-point phonons, permittivity and Born charges with their ground state (16 atoms, 48 k-points, further k-points of its own for the field's response): 28 s on 16 vCPUs (AMD EPYC).", "pydefect, finite-size charge corrections, 16 runs: 2 to 3 s each on 4 vCPUs (AMD EPYC), summing to 37 s.", "Its runs, timed or not, include those on the perfect crystal, and the semilocal search for the defect's structures."]}}